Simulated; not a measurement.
{"formula": "VRhIr2", "space_group": "Cmcm", "property": "electric field gradients and quadrupole couplings", "method": {"name": "r²SCAN", "program": "dft", "known_error": "These runs use's own PAW data, which differ from the ground state's."}, "notes": ["The gradients are for atoms at rest. Vzz is the tensor's principal value of largest size. A coupling is the size of eQVzz/h, for the isotope's tabulated quadrupole moment Q (Stone, IAEA, INDC(NDS)-0833, 2021).", "Spin–orbit coupling is left out, which can move the gradients at and beside Ir. In our tests it moved some heavy elements' by next to nothing, and Bi's in Bi₂Se₃ by over half."], "caution": "Some of these results are doubtful; see the notes after them.", "values": {"sites": {"V": {"Vzz_1e21_V_per_m2": -1.71, "asymmetry": 0.12, "isotope": "51V", "quadrupole_coupling_size_MHz": 2.15, "highest_NQR_line_MHz": 0.46}, "Rh": {"Vzz_1e21_V_per_m2": -2.69, "asymmetry": 0.56}, "Ir": {"Vzz_1e21_V_per_m2": -7.45, "asymmetry": 1.0, "isotope": "191Ir", "quadrupole_coupling_size_MHz": 147, "highest_NQR_line_MHz": 84.8}}}, "structure": {"cell": {"a": 5.424, "b": 9.337, "c": 4.313}, "sites": [["V", "4c", 0, 0.1652, 0.25], ["Rh", "4c", 0, 0.6674, 0.25], ["Ir", "8g", 0.2495, 0.9161, 0.25]], "relaxed_in": "r²SCAN", "starting_structure": "a calculated one from the Open Quantum Materials Database"}, "ground_state": {"method": "r²SCAN", "program": "dft", "energy_above_hull_meV_per_atom": 0, "magnetic_order": "none"}, "notes_on_the_results": {"notes": ["By Löwdin's projections in the DFT code, Ir's d orbitals hold 7.88 electrons, and dxy + dx²−y² − (dxz + dyz)/2 − dz² is 0.00, with z along the axis of Vzz. These counts move charge from anions to cations, so they compare only between sites with like neighbours, and to about 0.03 electron. A positive imbalance makes Vzz more positive, but uneven p orbitals, which aren't counted, often outweigh it.", "The gradient at Ir is less sure than the known error says.", "At V and Rh, a coarser mesh of k-points may change the gradient by up to a quarter, or by 0.04 × 10²¹ V/m² where it is small.", "Where the asymmetry is near 1, Vzz's sign and axis say little."]}, "run_times": {"this_property": ["r²SCAN single point with electric field gradients (8 atoms, 3,510 k-points): 3.2 min on 4 vCPUs (Intel Xeon).", "r²SCAN single point with electric field gradients on a coarser k-mesh as a check (8 atoms, 1,872 k-points): 69 s on 4 vCPUs (Intel Xeon).", "r²SCAN single point (8 atoms, 864 k-points): 66 s on 4 vCPUs (Intel Xeon).", "Together these used 22 vCPU-minutes."]}}